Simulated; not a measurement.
{"formula": "BiPt2Te2", "space_group": "P6_3/mmc", "property": "orbital make-up of the electronic states", "method": {"name": "r²SCAN+rVV10, with Löwdin's projections of the states", "program": "our DFT code", "known_error": "In our tests on 61 crystals, our DFT code and VASP agreed within 0.05 eV on a centre and 1 point on a share nine times in ten, but another choice of orbitals often changes a share by 10 to 60% of itself, and typically moves a centre by 0.1 eV, or by 0.3 for an early metal's d and 0.7 for a metal's p."}, "notes": ["Our DFT code projects the states on free atoms' orbitals, made orthogonal by Löwdin's method, and our own script averages over energy, so counts and shares are approximate.", "A shell's centre is the mean energy of the middle 80% of its filled states, over all its element's atoms, and its marks are the means around their 10% and 90% points. Its count includes its share of the bonds, so a formally empty shell has one too.", "Energies are from the Fermi level, and states are counted down to −12 eV, or −17 for Bi 6s, Bi 6p, Te 5s and Te 5p. A shell may have gaps between its marks, so its centre is a mean and needn't be a level. Weight in a distant band can pull a mark far out, and the centre too.", "Densities of states are of both spins, and are converged to about 5%, except beside narrow peaks and in dips. Those at the Fermi level are averaged over about 0.1 eV, so beside a steep edge they take in its tail.", "The rest of the states lies in shells that aren't named, such as most elements' outer s, or in no orbital, as between the atoms. Most metals' empty p shells aren't projected on, so their neighbours' counts and shares take in part of that weight.", "These states are calculated without spin–orbit coupling, which would split Bi 6p, Pt 5d and Te 5p."], "structure": {"cell": {"a": 4.179, "c": 15.913}, "sites": [["Bi", "2c", "1/3", "2/3", 0.25], ["Pt", "4e", 0, 0, 0.1564], ["Te", "4f", "1/3", "2/3", 0.581]], "relaxed_in": "r²SCAN+rVV10", "starting_structure": "a calculated one from the Alexandria database"}, "values": {"filled_shells": {"Bi 6s": {"electrons_per_atom": 1.8, "centre_eV": -11.4, "lower_mark_eV": -13.0, "upper_mark_eV": -5.0}, "Bi 6p": {"electrons_per_atom": 3.1, "centre_eV": -4.09, "lower_mark_eV": -7.1, "upper_mark_eV": -1.0}, "Pt 5d": {"electrons_per_atom": 9.0, "centre_eV": -3.62, "lower_mark_eV": -5.5, "upper_mark_eV": -1.7}, "Te 5s": {"electrons_per_atom": 1.9, "centre_eV": -11.76, "lower_mark_eV": -12.9, "upper_mark_eV": -6.4}, "Te 5p": {"electrons_per_atom": 4.1, "centre_eV": -3.6, "lower_mark_eV": -6.1, "upper_mark_eV": -0.7}}, "states_at_the_fermi_level_per_eV_per_atom": 0.41, "mean_states_per_eV_per_atom_in_ranges_from_the_fermi_level": {"−1.5 to 0 eV": 0.54, "−0.3 to 0 eV": 0.43, "0 to 0.3 eV": 0.46, "0 to 1.5 eV": 0.39}, "shares_at_the_fermi_level_percent": {"Te 5p": 49, "Pt 5d": 31, "Bi 6p": 9, "Bi 6s": 3, "Te 5s": 2, "the rest": 5}, "states_at_the_fermi_level_per_eV_per_atom_of_its_element": {"Bi 6s": 0.052, "Bi 6p": 0.2, "Pt 5d": 0.32, "Te 5s": 0.022, "Te 5p": 0.51}}, "ground_state": {"method": "r²SCAN+rVV10", "program": "our DFT code", "energy_above_hull_meV_per_atom": 53, "magnetic_order": "none"}, "notes_on_the_results": {"notes": ["Within 1.5 eV of the Fermi level the density of states, per eV and atom and averaged over about 0.1 eV, is highest (0.81) at −1.40 eV. Within 1.5 eV of the Fermi level it is lowest (0.11) at the upper end of that range."]}, "run_times": {"this_property": ["Our DFT code, r²SCAN+rVV10 single point with density of states (10 atoms, 300 k-points, 1,620-point k-mesh for the density of states): 21 s on 16 vCPUs (AMD EPYC)."]}}